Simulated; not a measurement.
{"formula": "RbPaNpO6", "space_group": "Imma", "property": "refractive index and optical absorption", "method": {"name": "r²SCAN by independent particles, moved to HSE06's gap, without excitons, local fields, phonons or spin–orbit coupling", "program": "dft", "known_error": "We have no test on magnets, and in our tests on 54 other crystals with direct gaps over 1.2 eV, it missed the refractive index measured below the gap by 3% on average."}, "notes": ["Spin–orbit coupling, which is left out, splits a partly filled f shell, and may change the gap and this spectrum markedly.", "The onsets share the error of HSE06's gap. We have no test on such magnets, and in our tests on four magnetic dioxides of actinides HSE06 missed the measured gap by 0.3 eV on average.", "The remaining notes are on the crystal's structure and ground state.", "Few compounds of Pa have been made, so a missing competing phase is likelier than usual.", "A partly filled 5f shell has several states in r²SCAN, and a calculation can end in one that is up to 0.1 eV per atom above the lowest, with another gap and another ranking of the magnetic orders.", "The ground state's moments on neptunium are the spins alone, without the orbital moments that spin–orbit coupling brings. The real moments on neptunium, and their order, may be quite different, or they may vanish.", "r²SCAN puts the filled 5f levels of neptunium too high and the empty ones too low, so the real gap may be much wider than r²SCAN's, as it was by 1.5 to 2 eV in our tests of three dioxides.", "With spin–orbit coupling a gap in r²SCAN is usually too narrow, so it needn't be nearer the real one than the gap without.", "r²SCAN can choose the wrong magnetic order, or give one to a crystal that really has none."], "caution": "The crystal's structure or ground state is in some doubt; see the notes after the results.", "structure": {"cell": {"a": 7.915, "b": 7.938, "c": 11.164}, "sites": [["Rb", "4e", 0, 0.25, 0.6219], ["Pa", "4c", 0.25, 0.25, 0.25], ["Np", "4a", 0, 0, 0], ["O", "4e", 0, 0.25, 0.3223], ["O", "4e", 0, 0.25, 0.9412], ["O", "16j", 0.184, 0.051, 0.123]], "relaxed_in": "r²SCAN", "starting_structure": "a calculated one from the Alexandria database"}, "values": {"refractive_index_at_long_wavelengths": 1.93, "electronic_permittivity": 3.74, "refractive_index_at_589_nm": 1.99, "refractive_index_at_589_nm_by_polarisation": {"along a": 1.98, "along b": 2.0, "along c": 1.99}, "birefringence_at_long_wavelengths": 0.008, "birefringence_at_589_nm": 0.016, "abbe_number": 23, "onset_of_direct_absorption_at_1_per_μm_eV": 4.39, "onset_above_band_gap_eV": 0.62, "onset_of_direct_absorption_at_10_per_μm_eV": 4.52, "direct_absorption_at_589_nm_per_μm": 0, "efficiency_of_an_ideal_solar_cell_0.5_μm_thick_by_direct_absorption_percent": 0.0}, "ground_state": {"method": "r²SCAN", "program": "dft", "energy_above_hull_meV_per_atom": 63, "magnetic_order": "antiferromagnetic"}, "notes_on_the_results": {"notes": ["Every transition is moved up by 1.79 eV, which makes the least direct gap 3.78 eV, as in HSE06. That is also its band gap, to within 0.02 eV.", "The transition across r²SCAN's least direct gap is forbidden or nearly so: its Kane energy 2|p|²/m is under 0.01 eV. The first transition at that point whose mean Kane energy is 1 eV or more lies 2.41 eV higher.", "Direct absorption that is under 1 per μm, but can still matter in a thick piece, begins at the least direct gap of 3.78 eV.", "The polarisations' onsets lie close together: their spread, from where one reaches 1 per μm to where all do, is 0.08 eV.", "Up to 11 eV, the mean ε₂, smoothed by 0.1 eV, has peaks of 2.9 at 4.8 eV, 3.6 at 6.3 eV and 4.3 at 7.8 eV.", "In a magnet one shift for all transitions is crude, and those within an ion's own shell, which colour many such crystals, are missing. With Pa and Np, spin–orbit coupling could lower the edge by anything from almost nothing to about 1.2 eV, and no value from this spectrum is corrected for that. If p, d or f levels of Pa and Np form a band edge, spin–orbit coupling mixes them, which can brighten a weak or forbidden transition, though not one that parity forbids. r²SCAN misplaces the f levels of Pa and Np, so the transitions from or to them are unreliable.", "The remaining notes are on the crystal's structure and ground state.", "The ground state's band edges weren't searched for again with spin–orbit coupling, so its gap with that may be too wide."]}, "run_times": {"this_property": ["HSE06 single point with band energies, 2 runs (36 atoms, 18 k-points, bands at 7 k-points, spin-polarised): 10 to 15 min each on 32 vCPUs (Intel Xeon).", "PBEsol+U single point, 2 runs (36 atoms, 4 k-points, spin-polarised): 56 to 84 s each on 4 vCPUs (Intel Xeon).", "PBEsol+U search for the lowest filling of the orbitals (36 atoms, 4 k-points, spin-polarised, light settings): 3.6 min on 4 vCPUs (Intel Xeon).", "r²SCAN single point with independent-particle optics, 2 runs (36 atoms, 64 k-points, spin-polarised): 1.7 min (1 k-point for the optics, 153 empty bands) and 35 min (231 empty bands, k·p interpolation between the k-points) on 16 vCPUs (Intel Xeon).", "Together these used 24 vCPU-hours."]}}